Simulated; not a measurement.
{"formula": "RbAg2VBr8", "space_group": "P-1", "property": "magnetic ground state among collinear orders", "method": {"name": "r²SCAN+rVV10", "program": "dft", "known_error": "On insulators without a U in our tests, it told rightly whether a magnet has a net moment or is an antiferromagnet in 124 of 135, missed measured ordered moments by 0.4 μB on average, and gave an order to 9 of 22 that really have none. Its competing phases and elements may have used any of our builds. Put on one zero, their energies agreed within 0.13 meV per atom in nine of ten, but about one magnetic run in fifty ended in another state."}, "notes": ["The moments are spins alone, and a site's is that within a sphere whose radius is about 0.4 of its atom's shortest bond.", "A label such as Br2 counts that element's sites, in the structure's order.", "Without a U, the gap in r²SCAN+rVV10 of a compound with moments on an open d shell can be several times too narrow."], "caution": "Some of these results are doubtful; see the notes after them.", "values": {"magnetic_order": "antiferromagnetic", "kind_of_order_is_decided_in_this_method": true, "net_moment_μB_per_formula_unit": 0.0, "site_moments_μB": {"Ag": [0.06, -0.06], "V": [1.08, -1.08], "Br2": [0.05, -0.05], "Br4": [0.07, -0.07]}, "list_of_orders": [{"order": "the ground state's order (spins opposed in all of the V–V pairs at 6.38 Å, all at 6.73 Å and none at 8.22 Å)", "energy_meV_per_magnetic_atom": -5.1}, {"order": "spins opposed in all of the V–V pairs at 6.38 Å, none at 6.73 Å and all at 8.22 Å", "energy_meV_per_magnetic_atom": -2.0}, {"order": "spins opposed in all of the V–V pairs at 6.38 Å, all at 6.73 Å and all at 8.22 Å", "energy_meV_per_magnetic_atom": -0.4}, {"order": "spins opposed in all of the V–V pairs at 6.38 Å, none at 6.73 Å and none at 8.22 Å", "energy_meV_per_magnetic_atom": -0.3}, {"order": "parallel spins", "energy_meV_per_magnetic_atom": 0}]}, "structure": {"cell": {"a": 6.726, "b": 6.382, "c": 8.22, "alpha": 76.37, "beta": 84.7, "gamma": 87.18}, "sites": [["Rb", "1a", 0, 0, 0], ["Ag", "2i", 0.4546, 0.5173, 0.7585], ["V", "1g", 0, 0.5, 0.5], ["Br", "2i", 0.0239, 0.5641, 0.7864], ["Br", "2i", 0.1762, 0.8256, 0.3819], ["Br", "2i", 0.3273, 0.2819, 0.5305], ["Br", "2i", 0.4984, 0.2169, 0.0431]], "relaxed_in": "r²SCAN+rVV10", "starting_structure": "a calculated one from the Alexandria database"}, "ground_state": {"method": "r²SCAN+rVV10", "program": "dft", "energy_above_hull_meV_per_atom": 43}, "notes_on_the_results": {"notes": ["By their coarse meshes of k-points, the list's energies can be several meV off.", "The crystal's relaxation moved far from the starting structure.", "Spins are opposed in all of the V–V pairs at 6.38 Å and in all at 6.73 Å. The spins form alternating (110) layers, 4.6 Å apart. With its spins parallel, the net moment is 0.98 μB per formula unit, which counts the spin outside the spheres too.", "This is the lowest state found from 17 collinear starts. The list's distances and energies, per V, are from rougher runs with fewer k-points, on the structure relaxed from parallel spins. With the full k-points, and relaxed only where that promised a gain, this state lies 6.0 meV per V below parallel spins. Relaxing this order promised next to no gain, so its structure is the one to which the parallel start relaxed. The list leaves out further states, from −0.1 up."]}}